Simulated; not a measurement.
{"formula": "Ce5Si4", "space_group": "P4_12_12", "property": "relaxed structure and formation energy", "method": {"name": "r²SCAN", "program": "dft", "known_error": "On alloys and other crystals with few anions or none in our tests, it missed measured formation enthalpies by 0.05 eV per atom and volumes by 1.5% on average. Its competing phases and elements may have used any of our builds. Put on one zero, their energies agreed within 0.13 meV per atom in nine of ten, but about one magnetic run in fifty ended in another state."}, "notes": ["The hull is built from a list of measured and predicted phases of these elements, in the same method. Most of those were relaxed by a learned potential and then loosely by DFT, which in a few left the potential's cell as it was.", "The states at the Fermi level are averaged over about 0.1 eV.", "A label such as Ce1 counts that element's sites, in the structure's order.", "The formation energy is relative to fcc Ce and diamond Si.", "r²SCAN leaves the 4f electron of trivalent Ce at the Fermi level, which can make an insulator a metal. A partly filled 4f shell has several states in r²SCAN, and a calculation can end in one that is up to 0.1 eV per atom above the lowest.", "r²SCAN can give a metal moments that are too large, or that the real one lacks, and can choose the wrong order.", "The moment on Ce is the spin alone, without the orbital moment, which opposes the spin and is usually larger."], "caution": "Some of these results are doubtful; see the notes after them.", "values": {"formation_energy_eV_per_atom": -0.709, "energy_above_hull_meV_per_atom": 0, "cohesive_energy_eV_per_atom": 4.99, "band_gap_eV": 0.0, "states_at_fermi_level_per_eV_per_atom": 1.3, "unenhanced_sommerfeld_coefficient_mJ_per_K2_per_mol_of_atoms": 3.06, "density_g_per_cm3": 5.72, "volume_Å3_per_atom": 26.23, "magnetic_order": "ferromagnetic", "kind_of_order_is_decided_in_this_method": true, "net_moment_μB_per_formula_unit": 7.48, "dimensions_of_bonding": 3, "is_polar": false, "nearest_neighbours_Å": {"Si–Si": 2.44, "Ce–Si": 2.98}, "neighbours": {"Ce1": "6 Si (2 at 3.13, 2 at 3.21 and 2 at 3.22 Å) and 8 Ce at 3.48 to 3.72 Å", "Ce2": "6 Si at 2.98 to 3.08 Å and 9 Ce (2 at 3.48 to 3.51 and 7 at 3.99 to 4.14 Å)", "Ce3": "6 Si at 3.16 to 3.32 Å and 9 Ce at 3.64 to 4.14 Å [1 more Si at 4.06 Å]", "Si1": "1 Si at 2.44 Å and 8 Ce at 3.06 to 3.32 Å", "Si2": "1 Si at 2.44 Å and 7 Ce at 2.98 to 3.25 Å"}, "lowest_mixture_of_other_formulas": [{"formula": "Ce4Si3", "space_group": "I-43d", "share_of_atoms": 0.778, "formation_energy_eV_per_atom": -0.682, "structure_is_by_analogy": true}, {"formula": "CeSi", "space_group": "Pnma", "share_of_atoms": 0.222, "formation_energy_eV_per_atom": -0.743, "structure_is_from": "the Materials Project"}], "energy_above_that_mixture_meV_per_atom": -13}, "measured": ["Measured: density 5.707 g/cm³ (X-ray)."], "structure": {"cell": {"a": 7.927, "c": 15.023}, "sites": [["Ce", "4a", 0.1877, 0.1877, 0], ["Ce", "8b", 0.0094, 0.1295, 0.6254], ["Ce", "8b", 0.0072, 0.6301, 0.7034], ["Si", "8b", 0.0765, 0.2916, 0.8076], ["Si", "8b", 0.161, 0.795, 0.9459]], "relaxed_in": "r²SCAN", "before_relaxation": {"source": "a calculated one from the Materials Project", "space_group": "P4_12_12", "cell": {"a": 7.817, "c": 14.627}, "sites": [["Ce", "4a", 0.1786, 0.1786, 0], ["Ce", "8b", 0.0041, 0.1328, 0.6247], ["Ce", "8b", 0.0038, 0.6398, 0.7073], ["Si", "8b", 0.0647, 0.2983, 0.809], ["Si", "8b", 0.1564, 0.7919, 0.9395]]}}, "notes_on_the_results": {"notes": ["DFT reaches this structure both by itself and after a learned potential has taken the relaxation's first steps. No distortion of lower symmetry was looked for, except any that an order of spins or orbitals brings, so the crystal may be unstable against one.", "Another structure of this formula, one built by analogy with a form of Sm₅Si₄, in space group Pnma, lies 16 meV per atom above the crystal.", "Not all of this formula's structures in our list were calculated, and another may lie nearer to the crystal in energy than the one that is 16 meV per atom higher.", "The relaxed crystal is itself among the listed phases, one from the Materials Project, and the Materials Project or the COD lists a sample in its space group."]}, "run_times": {"relaxation_and_ground_state": ["The learned potential PET-MAD, first guess at the structure, which DFT may not use (36 atoms): 12 s on 4 vCPUs (Intel Xeon).", "r²SCAN single point, with its SCF unconverged, 4 runs (36 atoms, spin-polarised): from 20 min (18 k-points) to 95 min (75 k-points, light settings) on 4 vCPUs, summing to 4.2 h.", "r²SCAN single point, with its SCF unconverged, 13 runs (spin-polarised): from 28 min to 4.5 h (both of those: 36 atoms, 75 k-points, light settings) on 16 vCPUs, summing to 33 h.", "r²SCAN single point, with its SCF unconverged, 2 runs (36 atoms, 75 k-points, spin-polarised, light settings): 13 to 16 min each on one H100 GPU.", "r²SCAN single point, 12 runs (36 atoms, spin-polarised): from 8.1 min (18 k-points) to 1.8 h (75 k-points, light settings) on 16 vCPUs, summing to 11 h.", "r²SCAN single point, 5 runs (36 atoms, spin-polarised, light settings): from 24 min to 70 min (both of those: 75 k-points) on 4 vCPUs, summing to 3.4 h.", "r²SCAN single point, 16 runs (36 atoms, 75 k-points, spin-polarised, light settings): 4.1 to 19 min each on one H100 GPU, summing to 2.7 h.", "r²SCAN single point, 15 runs (spin-polarised): from 24 min (36 atoms, 75 k-points, light settings) to 3.1 h (72 atoms, 32 k-points, light settings) on 32 vCPUs, summing to 18 h.", "r²SCAN relaxation, with its SCF unconverged, 5 runs (36 atoms, spin-polarised): from 7.1 min to 27 min (both of those: 75 k-points) on 16 vCPUs (AMD EPYC), summing to 76 min.", "r²SCAN relaxation, with its SCF unconverged (36 atoms, 16 k-points, spin-polarised): 28 min on 4 vCPUs (Intel Xeon Platinum 8488C).", "r²SCAN relaxation, 4 runs (36 atoms, spin-polarised): from 71 min (100 k-points, 2 steps) to 2.2 h (100 k-points, 7 steps) on 32 vCPUs (AMD EPYC), summing to 6.4 h.", "r²SCAN relaxation (36 atoms, 75 k-points, spin-polarised, 10 steps): 14 min on one H100 GPU.", "r²SCAN relaxation (36 atoms, 16 k-points, spin-polarised, 4 steps): 33 min on 16 vCPUs (AMD EPYC).", "r²SCAN single point (36 atoms, 75 k-points, light settings): 78 s on 4 vCPUs (Intel Xeon 6975P-C).", "r²SCAN single point, 34 runs (36 atoms, 75 k-points, spin-polarised, light settings): 4.3 to 23 min each on 16 vCPUs, summing to 5.7 h.", "r²SCAN single point, 4 runs (36 atoms, 75 k-points, spin-polarised, light settings): 16 to 29 s each on one H100 GPU, summing to 90 s.", "r²SCAN relaxation, unfinished (36 atoms, 75 k-points, spin-polarised): 5.0 h on 32 vCPUs (AMD EPYC).", "r²SCAN single point with band energies, 3 runs (36 atoms, 100 k-points, spin-polarised): from 80 min (bands at 22 k-points) to 87 min (bands at 45 k-points) on 16 vCPUs (AMD EPYC), summing to 4.2 h.", "Together these used 1853 vCPU-hours and 3.4 h of an H100."]}}